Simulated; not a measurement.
{"formula": "Zr2CoPt3Si4", "space_group": "P-4m2", "property": "Bader charges", "method": {"name": "r²SCAN, with Bader's analysis of the density", "program": "our DFT code", "known_error": "In our tests on over 100 crystals, our DFT code's and VASP's mean charges of an element differed by 0.01 e in the median, and by about 0.3 e at most, in perchlorates, where our DFT code's match a calculation with all the electrons."}, "notes": ["Sites are numbered by element in the order of the structure's list, and are given only where an element's atoms differ by 0.05 e or more.", "A Bader charge is not an oxidation state: in a salt it's usually smaller, and in an alloy it also counts how the atoms share the space.", "Our own script averages the atoms' charges, and gives any maximum of the density on a bond between two like atoms of a non-metal or metalloid to those atoms.", "Electrons between the atoms, as in an electride, count as an atom's unless the density has a maximum there.", "The values leave out spin–orbit coupling.", "The remaining notes are on the crystal's structure and ground state.", "r²SCAN puts the magnetic metals Cr, Fe and Co too low in energy beside many of their compounds, so one that has been made can seem unstable, most of all where that element is among its competing phases.", "r²SCAN can give a metal moments that are too large, or that the real one lacks, and can choose the wrong order."], "structure": {"cell": {"a": 3.821, "c": 10.63}, "sites": [["Zr", "2g", 0, 0.5, 0.2184], ["Co", "1a", 0, 0, 0], ["Pt", "1b", 0.5, 0.5, 0], ["Pt", "2g", 0, 0.5, 0.6412], ["Si", "1c", 0.5, 0.5, 0.5], ["Si", "1d", 0, 0, 0.5], ["Si", "2g", 0, 0.5, 0.8644]], "relaxed_in": "r²SCAN", "starting_structure": "a calculated one from the Alexandria database"}, "values": {"mean_charges_e": {"Zr": 1.74, "Co": -0.22, "Pt": -2.2, "Si": 0.83}, "charges_of_unlike_sites_e": {"Pt1": -1.92, "Pt2": -2.34, "Si1": 1.23, "Si2": 1.23, "Si3": 0.44}, "mean_basin_volumes_Å3": {"Zr": 13.9, "Co": 12.1, "Pt": 23.5, "Si": 11.2}}, "ground_state": {"method": "r²SCAN", "program": "our DFT code", "energy_above_hull_meV_per_atom": 26, "magnetic_order": "antiferromagnetic"}, "run_times": {"this_property": ["Our DFT code, r²SCAN single point with Bader charges, 2 runs (20 atoms, 400 k-points, spin-polarised): 2.1 to 2.8 min each on 16 vCPUs (AMD EPYC)."]}}